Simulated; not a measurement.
{"formula": "NbZn", "space_group": "P4/mmm", "property": "optical response and colour of a metal", "method": {"name": "r²SCAN", "program": "dft", "known_error": "In our tests on 21 metals, its reflectance near 633 nm missed the measured one by 4 percentage points in the median, but by 19 to 28 in copper, TiN and AuAl₂, and in an earlier test by 38 in VN."}, "notes": ["The spectrum is that of independent particles, without local fields or spin–orbit coupling. The free electrons' damping isn't calculated, but taken as 0.1 eV. The transitions between bands are smeared by 0.1 eV, and their lifetimes, which would smooth peaks and dips, are left out.", "A reflectance is a flat surface's at normal incidence, and the colour is that of its mirror reflection in daylight. They and ε are means over polarisations. The film is free-standing and has that mean ε, and the sunlight is AM1.5G. The sphere is far smaller than the wavelength, and a value for a range is a mean over photon energy. The dip is the lowest clear local minimum from 390 to 750 nm, and its place is only rough.", "The lowest plasmon is taken as the first energy at which ε₁ rises through zero with an ε₂ under 2, or under 5 if that zero is sharp. The strongest peak of energy loss can lie far higher."], "values": {"unscreened_plasma_energy_of_free_electrons_eV": 5.82, "least_unscreened_plasma_energy_over_polarisations_eV": 3.53, "polarisation_of_plasmon_and_onset": "across c", "lowest_plasmon_eV": 5.44, "interband_onset_eV": null, "reflectance_percent": {"450 nm": 55, "550 nm": 50, "633 nm": 49, "650 nm": 49}, "permittivity_at_633_nm": {"ε1": 4.2, "ε2": 18}, "dip_in_reflectance": {"wavelength_nm": 610, "reflectance_percent": 48}, "interband_ε2": {"0.5 eV": 33, "0.75 eV": 25, "1 eV": 23, "1.25 eV": 21, "1.5 eV": 19, "2 eV": 18, "3 eV": 23, "5 eV": 5.8}, "colour_CIELAB": {"L*": 76, "a*": 0, "b*": -5, "C*": 5}, "sunlight_absorbed_by_an_opaque_piece_percent": 41, "daylight_through_a_10_nm_film_percent": 22, "width_of_hyperbolic_range_eV": 0.0, "absorption_of_a_small_sphere_in_water_um2_per_um3": {"400 to 700 nm": 11, "700 to 1350 nm": 5.9}, "mean_interband_ε2_from_800_to_2500_nm": 23}, "structure": {"cell": {"a": 2.833, "c": 3.955}, "sites": [["Nb", "1a", 0, 0, 0], ["Zn", "1d", 0.5, 0.5, 0.5]], "relaxed_in": "r²SCAN", "starting_structure": "a calculated one from the Alexandria database"}, "ground_state": {"method": "r²SCAN", "program": "dft", "energy_above_hull_meV_per_atom": 67, "magnetic_order": "none"}, "notes_on_the_results": {"notes": ["The free electrons' plasma energy is 5.82 eV (6.7 across c and 3.5 along c). The plasmon is given for light polarised across c, where the crystal conducts best. That polarisation's ε₁ first rises through zero at 1.67 eV, but with an ε₂ of 16 that is too damped to count as a plasmon. The lowest zero that is sharp, or has little loss, is the plasmon at 5.44 eV. By axis, the lowest plasmons are: 5.44 eV (a zero at 1.67 eV is too damped) across c and 5.32 eV (a zero at 0.71 eV is too damped) along c.", "Up to 8 eV, the mean ε₂ of the transitions between bands has local peaks of 33 at 0.5 eV, 24 at 2.6 eV and 11 at 7.0 eV. For light polarised across c, the ε₂ of the transitions between bands is already over 1 at 0.3 eV, the lowest energy that is looked at, so no onset is given. A clear window, in which it stays under 1 just above the plasmon, is looked for only where the plasmon lies under 5 eV.", "At 633 nm, depending on the polarisation, it reflects 46% across c and 53% along c, a contrast of 6 points by the unrounded values.", "The absorption of a small sphere of it in water has no strong, clear peak between 0.5 and 5 eV, but rises to 95 μm² per μm³ by 5 eV. The sphere's plasmon needs ε₁ near −3.5 and a small ε₂.", "From 0.71 eV to 1.67 eV, ε₁ is negative for one polarisation and positive for another, and that is the widest of several such stretches. But to count as hyperbolic it has to be larger in size than ε₂ in both, and no such range is 0.05 eV wide. Within that stretch it comes nearest at 1.00 eV, where ε is −26 + 26i across c and 13 + 26i along c."]}, "run_times": {"this_property": ["r²SCAN single point with independent-particle optics (2 atoms, 1,792 k-points, 448-point k-mesh for the optics, 29 bands, k·p interpolation between the k-points): 18 s on 4 vCPUs (AMD EPYC)."]}}